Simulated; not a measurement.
{"formula": "Ni2AuSn2Sb2", "space_group": "R-3m", "property": "orbital make-up of the electronic states", "method": {"name": "r²SCAN, with Löwdin's projections of the states", "program": "our DFT code", "known_error": "In our tests on 61 crystals, our DFT code and VASP agreed within 0.05 eV on a centre and 1 point on a share nine times in ten, but another choice of orbitals often changes a share by 10 to 60% of itself, and typically moves a centre by 0.1 eV, or by 0.3 for an early metal's d and 0.7 for a metal's p."}, "notes": ["Our DFT code projects the states on free atoms' orbitals, made orthogonal by Löwdin's method, and our own script averages over energy, so counts and shares are approximate.", "A shell's centre is the mean energy of the middle 80% of its filled states, over all its element's atoms, and its marks are the means around their 10% and 90% points. Its count includes its share of the bonds, so a formally empty shell has one too.", "Energies are from the Fermi level, and states are counted down to −12 eV, or −17 for Sn 5s, Sn 5p, Sb 5s and Sb 5p. A shell may have gaps between its marks, so its centre is a mean and needn't be a level. Weight in a distant band can pull a mark far out, and the centre too.", "Densities of states are of both spins, and are converged to about 5%, except beside narrow peaks and in dips. Those at the Fermi level are averaged over about 0.1 eV, so beside a steep edge they take in its tail.", "The rest of the states lies in shells that aren't named, such as most elements' outer s, or in no orbital, as between the atoms. Most metals' empty p shells aren't projected on, so their neighbours' counts and shares take in part of that weight.", "These states are calculated without spin–orbit coupling, which would split Au 5d, Sb 5p and Sn 5p."], "values": {"filled_shells": {"Ni 3d": {"electrons_per_atom": 8.9, "centre_eV": -2.21, "lower_mark_eV": -3.7, "upper_mark_eV": -1.2}, "Au 5d": {"electrons_per_atom": 9.6, "centre_eV": -5.28, "lower_mark_eV": -6.3, "upper_mark_eV": -3.7}, "Sn 5s": {"electrons_per_atom": 1.6, "centre_eV": -7.31, "lower_mark_eV": -10.2, "upper_mark_eV": -2.0}, "Sn 5p": {"electrons_per_atom": 2.6, "centre_eV": -3.75, "lower_mark_eV": -8.0, "upper_mark_eV": -0.9}, "Sb 5s": {"electrons_per_atom": 1.7, "centre_eV": -9.91, "lower_mark_eV": -12.3, "upper_mark_eV": -3.8}, "Sb 5p": {"electrons_per_atom": 3.3, "centre_eV": -4.21, "lower_mark_eV": -8.2, "upper_mark_eV": -1.2}}, "states_at_the_fermi_level_per_eV_per_atom": 0.44, "mean_states_per_eV_per_atom_in_ranges_from_the_fermi_level": {"−1.5 to 0 eV": 0.51, "−0.3 to 0 eV": 0.43, "0 to 0.3 eV": 0.47, "0 to 1.5 eV": 0.41}, "shares_at_the_fermi_level_percent": {"Ni 3d": 32, "Sn 5p": 22, "Sb 5p": 21, "Sn 5s": 8, "Sb 5s": 7, "Au 5d": 4, "the rest": 6}, "states_at_the_fermi_level_per_eV_per_atom_of_its_element": {"Ni 3d": 0.5, "Au 5d": 0.12, "Sn 5s": 0.12, "Sn 5p": 0.35, "Sb 5s": 0.11, "Sb 5p": 0.32}}, "structure": {"cell": {"a": 4.304, "c": 26.498}, "sites": [["Ni", "6c", 0, 0, 0.1025], ["Au", "3a", 0, 0, 0], ["Sn", "6c", 0, 0, 0.3864], ["Sb", "6c", 0, 0, 0.2032]], "relaxed_in": "r²SCAN", "starting_structure": "a calculated one, made by putting other elements into a structure from the Materials Project or the Crystallography Open Database and relaxing it with the learned potential PET-OMat"}, "ground_state": {"method": "r²SCAN", "program": "our DFT code", "energy_above_hull_meV_per_atom": 61, "magnetic_order": "none"}, "notes_on_the_results": {"notes": ["Within 1.5 eV of the Fermi level the density of states, per eV and atom and averaged over about 0.1 eV, is highest (1.02) at the lower end of that range. Within 1.5 eV of the Fermi level it is lowest (0.33) at +0.80 eV."]}, "run_times": {"this_property": ["Our DFT code, r²SCAN single point with density of states (7 atoms, 10×10×10 k-mesh, 18×18×18 k-mesh for the density of states): 27 s on 16 vCPUs (AMD EPYC)."]}}